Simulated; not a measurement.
{"formula": "LaScZn2", "space_group": "P4/mmm", "property": "a calculation that gave no result", "of": {"calculation": "magnetocrystalline anisotropy", "settings": {"functional": "r2SCAN", "self-consistent": false}}, "method": {"name": "magnetocrystalline anisotropy, for the crystal as relaxed in r²SCAN", "program": "dft"}, "caution": "The crystal's structure or ground state is in some doubt; see the notes after the results.", "structure": {"cell": {"a": 3.493, "c": 7.264}, "sites": [["La", "1a", 0, 0, 0], ["Sc", "1b", 0, 0, 0.5], ["Zn", "2h", 0.5, 0.5, 0.3003]], "relaxed_in": "r²SCAN", "starting_structure": "a calculated one from the Alexandria database"}, "ground_state": {"method": "r²SCAN", "program": "dft", "energy_above_hull_meV_per_atom": 26, "magnetic_order": "ferromagnetic", "kind_of_order_is_decided_in_this_method": false}, "notes_on_the_results": {"notes": ["The anisotropy is not settled, since the spins' response to spin–orbit coupling could not be solved.", "The remaining notes are on the crystal's structure and ground state.", "The magnetic order is undecided, since the lowest states are too close to rank with confidence. DFT often gives a metal weak moments that the real one lacks, so this one's may not be real."]}, "run_times": {"this_calculation": ["r²SCAN single point with force-theorem magnetic anisotropy, stopped by an error (4 atoms, 432 k-points, spin-polarised): 14 s on 16 vCPUs (AMD EPYC)."]}}